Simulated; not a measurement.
{"formula": "MgCrVO4", "space_group": "Imma", "property": "relaxed structure and formation energy", "method": {"name": "r²SCAN+U (U = 1 eV on Cr and 1 eV on V)", "program": "dft", "known_error": "On oxides and halides with a U in our tests, it missed measured formation enthalpies by 0.03 eV per atom and volumes by 1% on average. Its competing phases and elements may have used any of our builds. Put on one zero, their energies agreed within 0.13 meV per atom in nine of ten, but about one magnetic run in fifty ended in another state."}, "notes": ["The hull is built from a list of measured and predicted phases of these elements, in the same method. Most of those were relaxed by a learned potential and then loosely by DFT, which in a few left the potential's cell as it was.", "The energies of the metals with a U, and of O₂, F₂ and Cl₂, each have a shift that is fitted to measured formation enthalpies.", "A label such as O1 counts that element's sites, in the structure's order.", "The formation energy is relative to hcp Mg, Cr's fitted energy, V's fitted energy and O₂'s fitted energy.", "Our list of phases has no other structure of this formula, so none was compared.", "The relaxed crystal is itself among the listed phases, one from the Materials Project.", "In our tests on oxides, the gap in r²SCAN with a U missed measured ones by 0.5 eV on average, and was about as often too wide as too narrow.", "r²SCAN+U can choose the wrong magnetic order, or give one to a crystal that really has none."], "caution": "Some of these results are doubtful; see the notes after them.", "structure": {"cell": {"a": 5.907, "b": 5.941, "c": 8.407}, "sites": [["Mg", "4e", 0, 0.25, 0.6263], ["Cr", "4a", 0, 0, 0], ["V", "4c", 0.25, 0.25, 0.25], ["O", "8h", 0, 0.0201, 0.2384], ["O", "8i", 0.2268, 0.25, 0.0075]], "relaxed_in": "r²SCAN+U (U = 1 eV on Cr and 1 eV on V)", "before_relaxation": {"source": "a calculated one from the Materials Project", "space_group": "Imma", "cell": {"a": 6.012, "b": 6.029, "c": 8.549}, "sites": [["Mg", "4e", 0, 0.25, 0.6261], ["Cr", "4a", 0, 0, 0], ["V", "4c", 0.25, 0.25, 0.25], ["O", "8h", 0, 0.0193, 0.2384], ["O", "8i", 0.2281, 0.25, 0.0084]]}}, "values": {"formation_energy_eV_per_atom": -2.655, "energy_above_hull_meV_per_atom": 5, "band_gap_eV": 1.2, "gap_is_direct": false, "least_direct_gap_eV": 1.46, "density_g_per_cm3": 4.31, "volume_Å3_per_atom": 10.54, "magnetic_order": "ferrimagnetic", "kind_of_order_is_decided_in_this_method": true, "net_moment_μB_per_formula_unit": 1.0, "dimensions_of_bonding": 3, "is_polar": false, "nearest_neighbours_Å": {"Mg–O": 1.97, "Cr–O": 2.0, "V–O": 2.01}, "neighbours": {"Mg": "4 O at 1.97 Å [MgO₄ tetrahedron]", "Cr": "6 O (4 at 2.00 and 2 at 2.01 Å) [CrO₆ octahedron, angles 84 to 96°]", "V": "6 O (4 at 2.01 and 2 at 2.04 Å) [VO₆ octahedron, angles 84 to 96°]", "O1": "1 Mg at 1.97 Å, 1 Cr at 2.01 Å and 2 V at 2.01 Å", "O2": "1 Mg at 1.97 Å, 2 Cr at 2.00 Å and 1 V at 2.04 Å"}, "shortest_distances_of_other_pairs_Å": {"V–V": 2.95, "Cr–V": 2.97, "Cr–Cr": 2.97, "Mg–Cr": 3.47, "Mg–V": 3.48, "Mg–Mg": 3.61}, "lowest_mixture_of_other_formulas": [{"formula": "MgCr2O4", "space_group": "Fd-3m", "share_of_atoms": 0.5, "formation_energy_eV_per_atom": -2.621, "structure_is_from": "the Materials Project"}, {"formula": "MgV2O4", "space_group": "I4_1/a", "share_of_atoms": 0.5, "formation_energy_eV_per_atom": -2.7, "structure_is_from": "the Materials Project"}], "energy_above_that_mixture_meV_per_atom": 5}, "notes_on_the_results": {"notes": ["A learned potential took the relaxation's first steps, and DFT finished it. Its relaxation looked for no distortion of lower symmetry, except any that an order of spins or orbitals brings. A separate calculation of its harmonic phonons, in the same method, gave an imaginary mode. That may mean that the crystal would distort at 0 K, but in a metal or a magnet it can also be only an error of that calculation. These values are for the structure as given.", "Through its 4 O, Mg shares corners with 6 Cr and 6 V. Through its 6 O, Cr shares edges with 2 Cr and 4 V, and corners with 6 Mg. Through its 6 O, V shares edges with 4 Cr and 2 V, and corners with 6 Mg.", "Occupations of the d shells' natural orbitals, out of 1 for each spin, with U = 1 eV on Cr and 1 eV on V: Cr, majority 0.99, 0.98 × 2, 0.31, 0.30 and minority 0.24, 0.23, 0.10, 0.09 × 2; V, majority 0.99, 0.95, 0.26, 0.24, 0.15 and minority 0.23, 0.21, 0.10, 0.08 × 2.", "The electrons with a U may settle in several states, and this is the lowest that a search found in this cell. The orbitals with a U have less symmetry than the starting structure, and the atoms were free to follow.", "The band gap is indirect, from the zone-boundary point k = (0, 0, 1) to Γ. Both edges of the gap belong to the minority spin. The least direct gap within one spin lies at the zone-boundary point k = (0.5, 0, 0.5). Here k is in the reciprocal axes of the conventional cell."]}, "run_times": {"relaxation_and_ground_state": ["r²SCAN+U single point, 12 runs (14 atoms): from 8 s (72 k-points, spin-polarised) to 32 s (4×4×4 k-mesh, spin-polarised, light settings) on 4 vCPUs, summing to 3.6 min.", "r²SCAN+U single point, 7 runs (spin-polarised, light settings): from 6 s (14 atoms, 48 k-points) to 44 s (28 atoms, 32 k-points) on 16 vCPUs, summing to 2.1 min.", "r²SCAN+U search for the lowest filling of the orbitals, 3 runs (14 atoms, 16 k-points, spin-polarised, light settings): 7 s to 3.1 min each on 4 vCPUs, summing to 5.5 min.", "r²SCAN+U relaxation, 4 runs (14 atoms, spin-polarised): from 15 s (72 k-points, 6 steps) to 60 s (4×4×4 k-mesh, 4 steps) on 4 vCPUs, summing to 2.2 min.", "r²SCAN+U relaxation, 3 runs (spin-polarised): from 11 s (14 atoms, 245 k-points, 2 steps) to 44 s (28 atoms, 36 k-points, 7 steps) on 16 vCPUs (AMD EPYC), summing to 74 s.", "r²SCAN+U relaxation (14 atoms, 280 k-points, spin-polarised, 2 steps): 4 s on one H100 GPU.", "r²SCAN+U single point with band energies (14 atoms, 280 k-points, bands at 134 k-points, spin-polarised): 27 s on 16 vCPUs (Intel Xeon).", "r²SCAN+U single point with band energies, 2 runs (14 atoms, 280 k-points, spin-polarised): 20 s (bands at 42 k-points) and 30 s (bands at 30 k-points) on 4 vCPUs (AMD EPYC).", "Together these used 1.8 vCPU-hours and 4 s of an H100."]}}